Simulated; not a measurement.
{"formula": "ZnInSbF6", "space_group": "P3", "property": "effective masses", "method": {"name": "r²SCAN+rVV10 without spin–orbit coupling or phonons, as the bare bands' conductivity masses, averaged over each edge's carriers at 300 K", "program": "The DFT code and BoltzTraP2 26.3.1", "known_error": "In our tests against HSE06 with spin–orbit coupling, r²SCAN's mean masses were 8% off for the electrons of 12 semiconductors and 13% off for the holes of nine, which were mostly too light."}, "notes": ["A carrier's mass is the harmonic mean over directions.", "The distance to the next band is the least at one k-point, among the states within 0.1 eV of the edge.", "Spin–orbit coupling on its heavy atoms can change the masses markedly.", "Coordinates of k are in the reciprocal axes of the conventional cell.", "The remaining notes are on the crystal's structure and ground state.", "The gap of a halide in r²SCAN+rVV10 is typically 25 to 35% too narrow, by our tests.", "With spin–orbit coupling a gap in r²SCAN+rVV10 is usually too narrow, so it needn't be nearer the real one than the gap without."], "structure": {"cell": {"a": 5.741, "c": 5.088}, "sites": [["Zn", "1a", 0, 0, 0], ["In", "1b", "1/3", "2/3", 0.5223], ["Sb", "1c", "2/3", "1/3", 0.0542], ["F", "3d", 0.0691, 0.3302, 0.19], ["F", "3d", 0.3623, 0.2348, 0.794]], "relaxed_in": "r²SCAN+rVV10", "starting_structure": "a calculated one from the Alexandria database"}, "values": {"electron_mass_mₑ": 0.78, "electron_masses_by_direction_mₑ": {"in the ab plane": 0.73, "along c": 0.92}, "electron_density_of_states_mass_mₑ": 1.2, "effective_density_of_conduction_states_at_300_K_per_cm3": 3.4e+19, "conduction_bottom_at": "K", "distance_to_the_next_conduction_band_eV": 1.07, "hole_mass_mₑ": 2.8, "hole_masses_by_direction_mₑ": {"in the ab plane": 2.9, "along c": 2.7}, "hole_density_of_states_mass_mₑ": 4.0, "effective_density_of_valence_states_at_300_K_per_cm3": 2e+20, "valence_top_at": "near k = (0.67, −0.33, 0.29)", "distance_to_the_next_valence_band_eV": 1.81}, "ground_state": {"method": "r²SCAN+rVV10", "program": "dft", "energy_above_hull_meV_per_atom": 199, "magnetic_order": "none"}, "run_times": {"this_property": ["r²SCAN+rVV10 single point with band energies, 2 runs (9 atoms, 80 k-points): 6 s (bands at 2 k-points) and 20 s (bands at 69 k-points) on 4 vCPUs (AMD EPYC).", "r²SCAN+rVV10 single point with band energies, 4 runs (9 atoms, 80 k-points): from 9 s (bands at 270 k-points) to 11 s (bands at 320 k-points) on 16 vCPUs (AMD EPYC), summing to 39 s.", "BoltzTraP2, band interpolation and Boltzmann transport (9 atoms, 2 bands, 510 irreducible k-points): 7 s on 4 vCPUs (AMD EPYC).", "Together these used 13 vCPU-minutes."]}}